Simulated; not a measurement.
{"formula": "CaLa2MoO6", "space_group": "P2_1/c", "property": "band gap", "method": {"name": "HSE06, without phonons or spin–orbit coupling", "program": "dft", "known_error": "In our one test on a magnet of a 4d or 5d metal HSE06's gap was about 2 eV wider than the measured one, and in 44 magnetic insulators of 3d metals it missed by 0.7 eV on average."}, "notes": ["Those differ slightly, which adds to the error of any difference between the runs, and can by itself fail a check.", "Whether the gap is direct is judged in the zone of the magnetic cell, which is twice as large as the crystal's primitive cell and folds its bands.", "An atomic sphere holds only a third to three quarters of a 4d or 5d ion's spin.", "The remaining notes are on the crystal's structure and ground state.", "The gap in r²SCAN+U may be too narrow, but a U on Mo or W can also open a gap in a crystal that is really a metal.", "r²SCAN+U can choose the wrong magnetic order, or give one to a crystal that really has none."], "caution": "Some of these results are doubtful; see the notes after them.", "structure": {"cell": {"a": 5.756, "b": 5.966, "c": 10.032, "beta": 125.34}, "sites": [["Ca", "2a", 0, 0, 0], ["La", "4e", 0.2649, 0.0548, 0.7468], ["Mo", "2d", 0.5, 0, 0.5], ["O", "4e", 0.1531, 0.044, 0.2675], ["O", "4e", 0.2628, 0.6866, 0.0585], ["O", "4e", 0.386, 0.2179, 0.0636]], "relaxed_in": "r²SCAN+U (U = 2.7 eV on Mo)", "starting_structure": "a calculated one from the Alexandria database"}, "values": {"band_gap_eV": 1.91, "gap_type": "direct", "least_direct_gap_eV": 1.91, "sizes_of_the_largest_moments_within_atomic_spheres_μB": {"Mo": 1.07}}, "ground_state": {"method": "r²SCAN+U", "program": "dft", "energy_above_hull_meV_per_atom": 1, "band_gap_eV": 1.68, "magnetic_order": "antiferromagnetic"}, "notes_on_the_results": {"notes": ["HSE06 can hold up moments and open a false gap in a compound of a 4d or 5d metal that is really a metal, as many ruthenates and molybdates are."]}, "run_times": {"this_property": ["HSE06 single point with band energies (40 atoms, 12 k-points, bands at 7 k-points, spin-polarised): 2.9 min on 32 vCPUs (AMD EPYC).", "PBEsol+U single point, 2 runs (40 atoms, 4 k-points, spin-polarised): 22 to 27 s each on 4 vCPUs (AMD EPYC).", "PBEsol+U search for the lowest filling of the orbitals (40 atoms, 4 k-points, spin-polarised, light settings): 4.0 min on 4 vCPUs (AMD EPYC).", "HSE06 single point with band energies (40 atoms, 12 k-points, bands at 7 k-points, spin-polarised): 20 min on 32 vCPUs (AMD EPYC).", "Together these used 13 vCPU-hours."]}}